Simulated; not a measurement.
{"formula": "CsHf2(PO4)3", "space_group": "R-3c", "property": "band gap under pressure", "method": {"name": "r²SCAN, from cells of slightly less and more volume with the shape and atoms relaxed, at 0 K", "program": "dft", "known_error": "In our tests of r²SCAN on nine mostly stiff crystals without moments, the gap's dE/d ln V was on average 1.0 eV from the measured one and its dE/dP 7 meV per GPa, though a soft crystal's error per GPa can be many times that."}, "notes": ["The slopes leave out spin–orbit coupling, which can change them.", "The remaining notes are on the crystal's structure and ground state.", "The gap in r²SCAN is typically 20 to 30% too narrow, by our tests."], "values": {"gap_slope_with_pressure_meV_per_GPa": 54.6, "gap_slope_with_log_volume_eV": -6.21, "least_direct_gap_slope_with_log_volume_eV": -6.2, "hydrostatic_bulk_modulus_GPa": 114}, "structure": {"cell": {"a": 8.573, "c": 24.964}, "sites": [["Cs", "6b", 0, 0, 0], ["Hf", "12c", 0, 0, 0.1532], ["P", "18e", 0.2823, 0, 0.25], ["O", "36f", 0.0261, 0.2044, 0.8963], ["O", "36f", 0.0682, 0.2177, 0.203]], "relaxed_in": "r²SCAN", "starting_structure": "a calculated one from the Materials Cloud three-dimensional crystals database, as copied in the data set Massive Atomic Diversity"}, "ground_state": {"method": "r²SCAN", "program": "dft", "energy_above_hull_meV_per_atom": 0, "band_gap_eV": 5.89, "band_gap_with_spin_orbit_eV": 5.85, "magnetic_order": "none"}, "notes_on_the_results": {"notes": ["With 2% less and more volume (steps of 0.02 in ln V), and the shape and atoms relaxed, the pressure changes by +2.30 and −2.25 GPa, which is a bulk modulus of 114 GPa. Each 1% of volume changes a by 0.47% and c by 0.05%.", "The r²SCAN gap changes by +122 meV when squeezed and by −126 meV when stretched, so dE/d ln V is −6.21 eV and dE/dP is 54.6 meV per GPa.", "The gap stays direct, so the least direct gap has nearly the same slope."]}, "run_times": {"this_property": ["r²SCAN relaxation in a fixed cell, 7 runs (36 atoms, 108 k-points): from 8 s (1 step) to 77 s (7 steps) on 16 vCPUs, summing to 3.3 min.", "r²SCAN single point with band energies, 3 runs (36 atoms, 25 k-points, bands at 27 k-points): 31 to 41 s each on 16 vCPUs (Intel Xeon), summing to 1.7 min.", "Together these used 81 vCPU-minutes."]}}